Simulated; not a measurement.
{"formula": "LaYO2Br2", "space_group": "P4mm", "property": "relaxed structure and formation energy", "method": {"name": "r²SCAN+rVV10", "program": "dft", "known_error": "On layered crystals in our tests, it missed measured formation enthalpies by 0.08 eV per atom and volumes by 1.9% on average. Its competing phases and elements may have used any of our builds. Put on one zero, their energies agreed within 0.13 meV per atom in nine of ten, but about one magnetic run in fifty ended in another state."}, "notes": ["A learned potential took the relaxation's first steps, and DFT finished it. No distortion of lower symmetry was looked for, except any that an order of spins or orbitals brings, so the crystal may be unstable against one.", "The hull is built from a list of measured and predicted phases of these elements, in the same method. Most of those were relaxed by a learned potential and then loosely by DFT, which in a few left the potential's cell as it was.", "In our tests the cohesive energies of 22 transition metals missed by 0.4 eV per atom on average, and a compound carries its elements' errors in proportion.", "A label such as Br1 counts that element's sites, in the structure's order.", "Our list of phases has no other structure of this formula, so none was compared.", "The gap in r²SCAN+rVV10 is typically 20 to 30% too narrow, by our tests."], "values": {"formation_energy_eV_per_atom": -3.273, "energy_above_hull_meV_per_atom": 28, "cohesive_energy_eV_per_atom": 6.15, "band_gap_eV": 4.35, "gap_is_direct": true, "least_direct_gap_eV": 4.35, "density_g_per_cm3": 5.6, "volume_Å3_per_atom": 20.72, "magnetic_order": "none", "dimensions_of_bonding": 2, "is_polar": true, "nearest_neighbours_Å": {"Y–O": 2.25, "La–O": 2.36, "La–Br": 3.21, "Y–Br": 3.24}, "neighbours": {"La": "4 O at 2.36 Å, 6 Br (4 at 3.21, 1 at 3.92 and 1 at 3.94 Å) and 4 Y at 3.66 Å", "Y": "4 O at 2.25 Å, 6 Br (4 at 3.24, 1 at 3.89 and 1 at 3.97 Å), 4 La at 3.66 Å and 4 Y at 3.98 Å", "O": "2 Y at 2.25 Å and 2 La at 2.36 Å", "Br1": "4 Y at 3.24 Å and 2 La at 3.92 and 3.94 Å", "Br2": "4 La at 3.21 Å and 2 Y at 3.89 and 3.97 Å"}, "shortest_distances_of_other_pairs_Å": {"La–La": 3.98}, "lowest_mixture_of_other_formulas": [{"formula": "LaOBr", "space_group": "P4/nmm", "share_of_atoms": 0.5, "formation_energy_eV_per_atom": -3.334, "structure_is_from": "the Materials Project"}, {"formula": "YOBr", "space_group": "P4/nmm", "share_of_atoms": 0.5, "formation_energy_eV_per_atom": -3.268, "structure_is_from": "the Materials Project"}], "energy_above_that_mixture_meV_per_atom": 28}, "structure": {"cell": {"a": 3.977, "c": 7.861}, "sites": [["La", "1a", 0, 0, 0], ["Y", "1b", 0.5, 0.5, 0.297], ["O", "2c", 0.5, 0, 0.1625], ["Br", "1a", 0, 0, 0.5016], ["Br", "1b", 0.5, 0.5, 0.8022]], "relaxed_in": "r²SCAN+rVV10", "before_relaxation": {"source": "a calculated one from the Open Quantum Materials Database", "space_group": "P4mm", "cell": {"a": 3.94, "c": 8.303}, "sites": [["La", "1a", 0, 0, 0], ["Y", "1b", 0.5, 0.5, 0.2872], ["O", "2c", 0.5, 0, 0.1544], ["Br", "1a", 0, 0, 0.4845], ["Br", "1b", 0.5, 0.5, 0.8019]]}}, "notes_on_the_results": {"notes": ["Through its 4 O and 6 Br, La shares faces with 4 La and 4 Y, edges with 4 Y, and corners with 6 La. Through its 4 O and 6 Br, Y shares faces with 4 La and 4 Y, edges with 4 La, and corners with 6 Y.", "The strongest bonds, judged by their lengths, form layers, and the shortest contact between those is Br–Br at 3.67 Å.", "The formation energy is relative to double hcp La, hcp Y (ferromagnetic in r²SCAN+rVV10, unlike the real metal; the moments lower that metal by about 40 meV per Y atom), O₂ molecules and solid Br₂.", "No moments survive from a start with parallel spins.", "The band gap is direct, at Γ."]}, "run_times": {"relaxation_and_ground_state": ["The learned potential PET-MAD, first guess at the structure, which DFT may not use (6 atoms): 18 s on 4 vCPUs (AMD EPYC).", "r²SCAN+rVV10 single point (6 atoms, 64 k-points, spin-polarised): 7 s on 4 vCPUs (Intel Xeon).", "r²SCAN+rVV10 relaxation, 2 runs (6 atoms): 9 s (294 k-points, 2 steps) and 18 s (64 k-points, 7 steps) on 4 vCPUs (Intel Xeon).", "r²SCAN+rVV10 single point with band energies, 3 runs (6 atoms, 64 k-points): from 5 s (bands at 13 k-points) to 8 s (bands at 70 k-points) on 4 vCPUs (Intel Xeon), summing to 19 s.", "Together these used 4.7 vCPU-minutes."]}}